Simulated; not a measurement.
{"step": "Al(N(CH3)2)(acac)* → Al(N(CH3)2)* + acac*", "abbreviations": {"acac": "acetylacetonate, C5H7O2"}, "face": "RuAl(100)", "about": "Part of a network of reactions for the thermal atomic layer deposition of RuAl on itself. The slab was cut from the crystal at rev-vdW-DF2's lattice (a = 2.993 Å), and is 8.8 Å thick, with its lowest 57% of atoms held and Al outermost. In rev-vdW-DF2 it had the lowest surface energy of 8 endings of 5 low-index faces that aren't polar, each in its smallest cell, at chemical potentials midway between those of the film's equilibria with its two neighbouring solids. In rev-vdW-DF2's tests of this slab with Cl, CO and an adatom, a finer k-mesh than the energies' moved an energy of adsorption by up to 0.02 eV (0.9%), a wider cell (where the site was the same) by 0.02 eV (0.9%), and more held layers by 0.02 eV (1.2%), where the percentages are of those energies' mean size.", "method": "Plane-wave PAW DFT in our DFT code. rev-vdW-DF2 made the structures and vibrations, from starts that learned potentials proposed, and r²SCAN+rVV10, optB88-vdW and RPBE are single points on those structures. optB88-vdW is close kin to rev-vdW-DF2, so their agreement shows little, and RPBE has no dispersion, so it binds large fragments too weakly. A star marks what is adsorbed. Each fragment is alone in its cell on a clean face, where a film that grows is crowded and rough. Energies are electronic, with no zero-point energy unless they say so. The slab is Al72Ru54, with its lowest 72 atoms held, in a cell of 1.61 nm² by 27.5 Å, with a dipole correction. Its k-mesh is 2×2 shifted for structures and 3×3 for energies, which are extrapolated from a Gaussian smearing of 0.2 eV. Each energy had a search for lower electronic states. rev-vdW-DF2's also tested for a magnet, and the other methods have spin only where it found one. Wavenumbers are with the slab held still, so by the reduced mass the stretch of a bond to one of its atoms is too low, by up to about half where that atom is much the lighter. Reactants and products are each at their lowest found, and apart, from runs that aren't among those timed here. Atoms count as bonded within 1.22 times the sum of their covalent radii plus 0.1 Å, and hollows of different stacking aren't told apart.", "search": "The learned potential PET-MAD began 32 scans, and refined the lowest, which it also tried at 24 other places. Another learned potential climbed from 32 copies of the lowest tops. DFT tried 2 of the lowest paths, and a lower one may exist. Moves between sites and conformers are taken to be faster than the step. One calculator jumped between all these structures, which is the likely cause of any warning on its trajectory's energy.", "known_errors": ["Against 15 barriers of small molecules on Ru, Rh, Ir and NiAl, derived from measurements (three are those of functionals that match molecular beams, one of them RPBE), the mean absolute error was 0.41 eV (46% of the mean size) in rev-vdW-DF2, 0.50 (55%) in r²SCAN+rVV10, 0.35 (39%) in optB88-vdW and 0.16 (18%) in RPBE. On average rev-vdW-DF2 put the 7 from the gas 0.56 eV (77%) too low, the 5 splittings on the surface 0.29 eV (31%) too low and the 3 recombinations 0.28 eV (22%) too high. In rev-vdW-DF2, 29 differences between them of over 0.2 eV (0.87 on average) were 58% off, and 86% had the right sign. So rev-vdW-DF2 missed our pass mark (0.2 eV and 25%, with differences under 50% off and 85% right in sign). RPBE met it. Trends between faces are barely tested. No measured case had a halogen, a precursor or a large ligand, or was on Mo or a silicide.", "In all 26 whole reactions that were checked against tabulated enthalpies (of metal halides, carbonyls and RuO₄), all four methods put the way from the gaseous precursor to the film too far uphill, by a mean 1.6 to 1.9 eV a molecule (47% to 57% of the mean size). Their spread doesn't show this error, and how it's shared among the steps is unknown.", "A random 162 steps were searched again on PET-MAD alone, about three times as hard and from another seed. In rev-vdW-DF2 its top was over 0.1 eV lower (about 14% of a typical barrier) in 24, and that much higher in 11. Only 10 of the lower ones were converged saddles that lead to the products, and those were at most 0.5 eV lower.", "As a test of the program alone, VASP made r²SCAN+rVV10 single points on the same structures for 1099 steps of smaller fragments without spin. Its barriers differed from our DFT code's by a mean 0.004 eV (0.6% of their mean size), and by at most 0.03."], "outcome": "The top is a saddle that was converged on DFT's forces, with a negative curvature along its mode. DFT relaxations from its two sides gave the structures before and after it. Those could stop at 0.05 eV/Å, so either may be a shelf and no true minimum.", "top_above_the_reactants_eV": {"rev-vdW-DF2": 1.71, "r²SCAN+rVV10": 2.26, "optB88-vdW": 1.65, "RPBE": 1.64, "range": "0.62 eV, 34% of their mean size (0.61 eV without RPBE)"}, "reaction_energy_eV": {"rev-vdW-DF2": 1.49, "r²SCAN+rVV10": 2.0, "optB88-vdW": 1.49, "RPBE": 1.19, "range": "0.81 eV, 53% of their mean size (0.51 eV without RPBE)", "signs": "agree"}, "rates": {"about": "By transition-state theory, at kT/h over the highest in free energy of the top and the two sides, with no tunnelling, diffusion or count of equivalent paths. Where two fragments meet, a constant is per site, and is to be multiplied by both coverages. The adsorbate's atoms vibrate harmonically on a rigid slab, with imaginary modes and those under 50 cm⁻¹ raised to that, which understates the entropy of what is loosely bound.", "°C": [200, 300, 400], "forward": {"rev-vdW-DF2_zero_point_change_to_the_top_eV": -0.07, "rev-vdW-DF2_prefactor_over_the_top_at_300_°C_per_s": "2.4e+13", "log10_rate_constant_per_s": {"rev-vdW-DF2": [-4.2, -1.0, 1.2], "r²SCAN+rVV10": [-10.1, -6.0, -3.0], "optB88-vdW": [-3.5, -0.5, 1.6], "RPBE": [-3.5, -0.5, 1.6], "range": [6.6, 5.5, 4.6], "range_without_RPBE": [6.6, 5.5, 4.6]}}, "backward": {"rev-vdW-DF2_zero_point_change_to_the_top_eV": -0.01, "rev-vdW-DF2_prefactor_over_the_top_at_300_°C_per_s": "1.6e+12", "log10_rate_constant_per_s": {"rev-vdW-DF2": [10.0, 10.4, 10.7], "r²SCAN+rVV10": [9.4, 9.9, 10.3], "optB88-vdW": [10.6, 10.9, 11.1], "RPBE": [7.5, 8.3, 8.9], "range": [3.1, 2.6, 2.2], "range_without_RPBE": [1.2, 1.0, 0.8]}}}, "in_rev-vdW-DF2": {"apart": {"Al(N(CH3)2)(acac)*": "Al to 4 Al and 1 Ru; C to 1 Al; O to 1 Al (×2); N to 1 Al", "Al(N(CH3)2)*": "Al to 4 Al; N to 1 Al", "acac*": "O to 1 Al (×2); C to 1 Al (×2)"}, "along_the_path": {"before": {"eV_against_the_top_on_the_structures_mesh": -1.63, "parting_Al1–O7_Å": 1.85, "bonded": "Al to 4 Al and 1 Ru; O to 1 Al (×2); C to 1 Al; N to 1 Al"}, "top": {"eV_against_the_top_on_the_structures_mesh": 0.0, "parting_Al1–O7_Å": 3.75, "bonded": "Al to 2 Al; O to 1 Al (×2); C to 1 Al; N to 1 Al"}, "after": {"eV_against_the_top_on_the_structures_mesh": -0.38, "parting_Al1–O7_Å": 5.41, "bonded": "Al to 4 Al; O to 1 Al (×2); C to 1 Al; N to 1 Al"}}, "at_the_top": {"bonds_to_the_slab_Å": {"Al1–Al(s)": [2.61, 2.98], "O7–Al(s)": [1.81], "C10–Al(s)": [2.09], "O15–Al(s)": [1.78], "N20–Al(s)": [2.04]}, "own_bonds_Å": {"C2–C6": 1.51, "C6–O7": 1.33, "C6–C8": 1.39, "C8–C10": 1.5, "C10–C11": 1.53, "C10–O15": 1.43, "Al1–N20": 1.98, "C16–N20": 1.48, "N20–C21": 1.49}, "bader_charge_e": -2.83, "bader_charges_e": {"Al1": 0.51, "C2": 0.02, "C6": 0.57, "O7": -1.35, "C8": -0.23, "C10": -0.02, "C11": 0.03, "O15": -1.31, "C16": 0.29, "N20": -1.53, "C21": 0.25}, "work_function_eV": {"clean": 3.39, "with_it": 3.57}, "largest_move_of_a_slab_atom_Å": 0.24, "wavenumbers_cm-1": "48i 74 86 96 103 129 148 175 176 183 194 197 216 234 244 264 274 274 294 326 340 378 443 455 466 494 545 590 669 799 840 878 884 943 985 1000 1006 1021 1047 1065 1082 1127 1132 1176 1191 1328 1336 1341 1377 1404 1404 1409 1416 1420 1427 1435 1444 1460 1509 2862 2869 2882 2886 2918 2925 2932 2941 2960 2976 2986 3016 3028", "structure_Å": "Al1 0.00 0.00 2.41; C2 -5.30 2.12 3.18; H3 -6.00 2.90 3.50; H4 -5.82 1.38 2.55; H5 -4.93 1.58 4.07; C6 -4.11 2.68 2.44; O7 -3.29 1.75 1.95; C8 -3.91 4.06 2.37; H9 -4.69 4.64 2.86; C10 -2.69 4.85 2.02; C11 -2.40 5.87 3.13; H12 -2.13 5.37 4.07; H13 -3.27 6.52 3.32; H14 -1.55 6.52 2.84; O15 -1.52 4.04 1.85; C16 2.66 0.94 2.82; H17 2.96 -0.03 2.37; H18 3.47 1.67 2.63; H19 2.58 0.78 3.91; N20 1.38 1.41 2.26; C21 0.98 2.62 3.03; H22 0.98 2.41 4.11; H23 1.70 3.44 2.85; H24 -0.02 2.98 2.74; Al(s) 1.28 1.59 0.23; Al(s) -0.94 -0.56 0.03; Al(s) -2.98 1.58 0.17; Al(s) -3.00 5.74 0.16; Al(s) -0.97 3.73 0.18"}}, "notes": ["Whatever has over nine atoms other than H is in a wider cell than the rest. Each energy is taken against its own cell's clean slab."], "run_times": ["a search for a fragment's poses with the learned potential PET-MAD (150 atoms): 1,564 s on 16 vCPUs (AMD EPYC).", "a search for a step's saddles with the learned potential PET-MAD (150 atoms): 2,929 s on 16 vCPUs (AMD EPYC).", "rev-vdW-DF2 search for a saddle and its ends in our DFT code, with the learned potential PET-MAD choosing the steps (150 atoms): 1,453 s on 16 vCPUs (AMD EPYC).", "rev-vdW-DF2 relaxation of a slab in our DFT code (126 atoms): 84 s on 16 vCPUs (AMD EPYC).", "rev-vdW-DF2 single point on a slab in our DFT code, with a search for lower electronic states, 3 runs (126 to 150 atoms): 52 to 442 s each on 16 vCPUs (AMD EPYC).", "r²SCAN+rVV10 single point on a slab in our DFT code, with a search for lower electronic states, 2 runs (126 to 150 atoms): 202 to 325 s each on 16 vCPUs (AMD EPYC).", "optB88-vdW single point on a slab in our DFT code, with a search for lower electronic states, 2 runs (126 to 150 atoms): 89 to 91 s each on 16 vCPUs (AMD EPYC).", "RPBE single point on a slab in our DFT code, with a search for lower electronic states, 2 runs (126 to 150 atoms): 63 to 78 s each on 16 vCPUs (AMD EPYC).", "searches for saddles and their ends with a learned potential, and not DFT (150 atoms): 34 s on one shared H100.", "rev-vdW-DF2 force constants of an adsorbate by finite differences in our DFT code, 4 runs (150 atoms): 936 to 1,691 s each on 16 vCPUs (AMD EPYC, Intel Xeon)."]}